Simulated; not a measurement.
{"formula": "K3ScNb2O8", "space_group": "P-3m1", "property": "relaxed structure and formation energy", "method": {"name": "r²SCAN", "program": "dft", "known_error": "On oxides and halides in our tests, it missed measured formation enthalpies by 0.07 eV per atom and volumes by 1% on average. Its competing phases and elements may have used any of our builds. Put on one zero, their energies agreed within 0.13 meV per atom in nine of ten, but about one magnetic run in fifty ended in another state."}, "notes": ["A learned potential took the relaxation's first steps, and DFT finished it. No distortion of lower symmetry was looked for, except any that an order of spins or orbitals brings, so the crystal may be unstable against one.", "The hull is built from a list of measured and predicted phases of these elements, in the same method. Most of those were relaxed by a learned potential and then loosely by DFT, which in a few left the potential's cell as it was.", "In our tests the cohesive energies of 22 transition metals missed by 0.4 eV per atom on average, and a compound carries its elements' errors in proportion.", "A label such as K1 counts that element's sites, in the structure's order.", "The formation energy is relative to bcc K, hcp Sc (ferromagnetic in r²SCAN, unlike the real metal; the moments lower that metal by about 40 meV per Sc atom), bcc Nb and O₂ molecules.", "Our list of phases has no other structure of this formula, so none was compared.", "In a wide-gap oxide of Ti, V, Nb, Ta, Mo or W, the gap in r²SCAN is typically 0 to 15% below the measured edge of absorption, by our tests."], "values": {"formation_energy_eV_per_atom": -2.82, "energy_above_hull_meV_per_atom": 40, "cohesive_energy_eV_per_atom": 5.83, "band_gap_eV": 4.44, "gap_is_direct": false, "least_direct_gap_eV": 4.55, "density_g_per_cm3": 3.46, "volume_Å3_per_atom": 16.31, "magnetic_order": "none", "dimensions_of_bonding": 3, "is_polar": false, "nearest_neighbours_Å": {"Nb–O": 1.79, "Sc–O": 2.12, "K–O": 2.49}, "neighbours": {"K1": "12 O (6 at 3.00 and 6 at 3.42 Å)", "K2": "10 O (1 at 2.49, 6 at 2.96 and 3 at 3.05 Å)", "Sc": "6 O at 2.12 Å [ScO₆ octahedron]", "Nb": "4 O (1 at 1.79 and 3 at 1.87 Å) [NbO₄ tetrahedron]", "O1": "1 Nb at 1.79 Å and 4 K (1 at 2.49 and 3 at 3.42 Å)", "O2": "1 Nb at 1.87 Å, 1 Sc at 2.12 Å (Nb–O–Sc 165°) and 4 K (2 at 2.96, 1 at 3.00 and 1 at 3.05 Å)"}, "shortest_distances_of_other_pairs_Å": {"K–Nb": 3.22, "K–Sc": 3.64, "Sc–Nb": 3.96}, "lowest_mixture_of_other_formulas": [{"formula": "KNbO3", "space_group": "R3m", "share_of_atoms": 0.536, "formation_energy_eV_per_atom": -2.777, "structure_is_from": "the Materials Project"}, {"formula": "K3NbO4", "space_group": "P-1", "share_of_atoms": 0.286, "formation_energy_eV_per_atom": -2.393, "structure_is_by_analogy": true}, {"formula": "Sc2O3", "space_group": "Ia-3", "share_of_atoms": 0.179, "formation_energy_eV_per_atom": -3.857, "structure_is_from": "the Materials Project"}], "energy_above_that_mixture_meV_per_atom": 40}, "structure": {"cell": {"a": 5.929, "c": 7.502}, "sites": [["K", "1a", 0, 0, 0], ["K", "2d", "1/3", "2/3", 0.3352], ["Sc", "1b", 0, 0, 0.5], ["Nb", "2d", "1/3", "2/3", 0.7641], ["O", "2d", "1/3", "2/3", 1.0029], ["O", "6i", 0.1649, 0.8351, 0.6694]], "relaxed_in": "r²SCAN", "before_relaxation": {"source": "a calculated one from the Alexandria database", "space_group": "P-3m1", "cell": {"a": 6.03, "c": 7.657}, "sites": [["K", "1a", 0, 0, 0], ["K", "2d", "1/3", "2/3", 0.3257], ["Sc", "1b", 0, 0, 0.5], ["Nb", "2d", "1/3", "2/3", 0.7574], ["O", "2d", "1/3", "2/3", 0.9953], ["O", "6i", 0.1643, 0.8357, 0.6664]]}}, "notes_on_the_results": {"notes": ["Through its 6 O, Sc shares corners with 6 Nb. Through its 4 O, Nb shares corners with 3 Sc. That count leaves out K.", "No moments survive from a start with parallel spins.", "The band gap is indirect, from M to Γ. The least direct gap lies at Γ."]}, "run_times": {"relaxation_and_ground_state": ["The learned potential PET-MAD, first guess at the structure, which DFT may not use (14 atoms): 15 s on 4 vCPUs (AMD EPYC).", "r²SCAN single point, 2 runs (14 atoms): 13 s (48 k-points, spin-polarised) and 21 s (240 k-points) on 4 vCPUs (Intel Xeon).", "r²SCAN relaxation (14 atoms, 48 k-points, 6 steps): 15 s on 4 vCPUs (Intel Xeon).", "r²SCAN single point with band energies, 2 runs (14 atoms, 48 k-points): 13 s (bands at 9 k-points) and 17 s (bands at 38 k-points) on 4 vCPUs (Intel Xeon).", "Together these used 6.3 vCPU-minutes."]}}